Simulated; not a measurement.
{"material": "amorphous Ge₃₀Te₃₆Se₃₄", "nominal_atomic_percent": {"Ge": 30.0, "Se": 34.0, "Te": 36.0}, "how_its_cells_were_made": "A learned potential (a NEP) cooled 6 melts of about 100 atoms (starting temperature 1200 K) at 0.7 K/ps, under 0.3 GPa, and another, PET-MAD, annealed them. VASP, in r²SCAN+rVV10 without spin, then relaxed each glass's atoms and volume at 0 K. The melts were cooled under a load, which was chosen to bring six trial glasses near their measured densities. So fast a quench leaves more disorder than a real glass has, and the composition may really crystallise or unmix.", "cell": "Number 1 of 6. One cell's values scatter about the glass's.", "atoms_in_the_cell": {"Ge": 30, "Se": 34, "Te": 36}, "structure": {"method": "A learned potential's quench, last relaxed in r²SCAN+rVV10 by our DFT code.", "cubic_cell_side_angstrom": 14.914, "positions_angstrom": {"Ge": [[11.36, 3.5, 7.66], [5.59, 11.09, 8.67], [11.7, 1.73, 14.05], [6.41, 13.3, 4.3], [0.02, 10.08, 7.76], [5.63, 2.73, 10.03], [10.46, 10.55, 2.53], [12.11, 0.99, 5.12], [2.36, 2.73, 14.53], [0.99, 5.58, 12.27], [13.1, 13.38, 12.5], [10.84, 13.63, 0.21], [11.29, 4.83, 1.48], [4.24, 4.7, 7.33], [12.14, 4.55, 4.49], [8.9, 1.95, 9.88], [0.75, 10.19, 4.2], [2.81, 7.84, 6.0], [12.26, 10.4, 13.77], [2.95, 7.98, 12.92], [6.44, 13.8, 10.0], [14.31, 8.61, 11.2], [5.76, 4.6, 0.03], [12.39, 1.34, 10.39], [5.84, 3.32, 2.83], [8.28, 6.95, 0.21], [5.02, 11.25, 6.18], [3.6, 11.71, 13.29], [9.79, 13.3, 3.81], [0.19, 13.41, 5.75]], "Se": [[11.9, 5.56, 6.63], [11.21, 11.56, 4.56], [9.68, 4.08, 9.21], [0.94, 7.27, 13.99], [0.45, 12.41, 3.54], [6.28, 14.35, 2.23], [3.19, 6.15, 11.44], [10.4, 0.14, 9.92], [7.46, 3.3, 1.07], [8.71, 12.14, 1.97], [9.1, 9.14, 14.52], [10.03, 4.19, 3.39], [10.23, 1.98, 6.23], [1.27, 12.17, 7.49], [6.61, 10.9, 4.45], [5.83, 4.89, 9.11], [10.01, 5.4, 14.5], [13.2, 14.79, 14.47], [8.33, 14.08, 5.5], [13.98, 9.48, 5.67], [14.01, 14.54, 10.64], [4.56, 13.55, 5.79], [9.59, 0.81, 14.33], [12.06, 2.96, 12.07], [0.64, 3.35, 13.0], [12.43, 10.92, 1.19], [4.47, 3.25, 13.49], [13.69, 2.71, 4.72], [6.6, 6.33, 13.5], [13.33, 2.56, 8.6], [12.76, 3.11, 0.75], [3.21, 9.94, 4.87], [4.28, 12.91, 9.56], [7.76, 12.04, 9.04]], "Te": [[8.07, 8.3, 8.37], [7.32, 7.21, 2.61], [2.31, 13.83, 12.54], [12.26, 7.99, 12.85], [10.72, 12.21, 12.48], [12.74, 13.94, 6.69], [7.45, 2.66, 11.93], [7.02, 3.47, 5.12], [2.92, 10.6, 0.66], [10.04, 8.06, 2.98], [1.97, 1.85, 7.87], [10.05, 8.09, 10.5], [5.13, 6.69, 5.89], [8.26, 9.52, 12.16], [11.05, 0.41, 2.8], [2.84, 10.09, 11.38], [1.4, 0.66, 5.15], [4.7, 8.61, 14.79], [12.82, 9.78, 9.22], [13.2, 6.15, 2.73], [3.38, 1.73, 10.54], [5.68, 8.7, 9.66], [1.23, 8.33, 2.44], [6.9, 1.02, 8.36], [1.19, 6.41, 4.5], [4.61, 5.61, 2.12], [6.21, 11.81, 13.44], [1.87, 8.27, 8.38], [4.6, 2.44, 6.1], [1.92, 0.19, 0.03], [1.89, 3.15, 2.09], [6.68, 14.37, 12.55], [4.22, 1.27, 2.46], [14.61, 11.39, 13.12], [14.01, 5.92, 10.58], [1.66, 4.67, 7.93]]}}, "density": {"method": "The volume that VASP's r²SCAN+rVV10 gave after the learned potential's quench.", "known_error": "It was about 4% under the measured density in 32 chalcogenide glasses and films.", "g_per_cm3": 4.73}, "thermal_conductivity": {"method": "Calculated by the harmonic theory of Allen and Feldman, in r²SCAN+rVV10 without spin, by our plane-wave PAW DFT code. That relaxed the cell's atoms again at its volume, to 0.003 eV/Å, and found its force constants by perturbation theory, at 300 eV and Γ. They were interpolated to 4×4×4 wavevectors, with the long-ranged forces of the Born charges. A mode's diffusivity sums its couplings to the others by the heat flux, and we gave that sum's delta function a Gaussian's standard deviation of 0.34 meV, which is four spacings of the lower half of the modes. The modes have Bose–Einstein statistics, and the structure is frozen at every temperature. Anharmonicity, the long free paths of sound waves, any electrons' heat and a film's interfaces are left out.", "known_error": "It usually reads low, and it failed its check on changes. For about 35 chalcogenide glasses and films at room temperature, it gave a median of about 0.75 of the measured value, and 0.6 to 1.15 for eight in ten. Most bulk selenides read about 0.7, as did Ge₂Sb₂Te₅, the best-measured film, while one laboratory's films and two Te-rich glasses mostly read high. It followed the changes among bulk Ge–Ga–Se glasses, but among like tellurides it did worse than assuming none. Other temperatures are unchecked, and many such glasses soften or crystallise below 600 K.", "at_300_k_w_per_m_k": 0.125, "along_x_y_and_z_at_300_k_w_per_m_k": [0.118, 0.132, 0.126], "by_temperature_w_per_m_k": {"100 K": 0.115, "150 K": 0.121, "200 K": 0.123, "250 K": 0.125, "300 K": 0.125, "400 K": 0.126, "500 K": 0.126, "600 K": 0.126}}, "dielectric_response": {"method": "Perturbation theory in r²SCAN+rVV10 by our DFT code, on one shifted k-point, with the ions' part from the harmonic modes at Γ. One soft mode can dominate that part in a cell.", "known_error": "These weren't checked against measurements, and defect levels in a quenched cell's gap can inflate them. In 99 chalcogenide cells the electronic constant was a median 6% above that of a method in VASP, and the static one 9%. In this cell, the program warned that the k-points may be too few for this response.", "electronic_dielectric_constant": 10.0, "static_dielectric_constant": 15.9, "mean_born_charges_e": {"Ge": 2.32, "Se": -1.44, "Te": -0.57}}, "run_times": ["r²SCAN+rVV10 relaxation, perturbation theory with a field and Allen–Feldman sums in our DFT code (100 atoms): 3,711 s on 16 vCPUs (AMD EPYC)."]}